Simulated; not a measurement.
{"formula": "C10H17N3O6", "space_group": "P-1", "property": "Bader charges", "method": {"name": "r²SCAN+rVV10, with Bader's analysis of the density", "program": "our DFT code", "known_error": "In our tests on over 100 crystals, our DFT code's and VASP's mean charges of an element differed by 0.01 e in the median, and by about 0.3 e at most, in perchlorates, where our DFT code's match a calculation with all the electrons."}, "notes": ["Sites are numbered by element in the order of the structure's list, and are given only where an element's atoms differ by 0.05 e or more.", "A Bader charge is not an oxidation state: in a salt it's usually smaller, and in an alloy it also counts how the atoms share the space.", "Our own script averages the atoms' charges, and gives any maximum of the density on a bond between two like atoms of a non-metal or metalloid to those atoms."], "caution": "The crystal's structure or ground state is in some doubt; see the notes after the results.", "structure": {"cell": {"a": 6.508, "b": 9.554, "c": 11.487, "alpha": 105.16, "beta": 105.94, "gamma": 102.13}, "sites": [["C", "2i", 0.0819, 0.2281, 0.4193], ["C", "2i", 0.1937, 0.4088, 0.9277], ["C", "2i", 0.217, 0.315, 0.0084], ["C", "2i", 0.2195, 0.8689, 0.7896], ["C", "2i", 0.2504, 0.6861, 0.6058], ["C", "2i", 0.2547, 0.5678, 0.9791], ["C", "2i", 0.278, 0.9452, 0.6118], ["C", "2i", 0.2988, 0.3992, 0.1433], ["C", "2i", 0.3336, 0.644, 0.1096], ["C", "2i", 0.3508, 0.5544, 0.1887], ["H", "2i", 0.1146, 0.257, 0.5222], ["H", "2i", 0.1422, 0.1335, 0.3832], ["H", "2i", 0.1605, 0.3267, 0.3987], ["H", "2i", 0.1103, 0.9594, 0.1361], ["H", "2i", 0.1208, 0.7793, 0.812], ["H", "2i", 0.185, 0.598, 0.6414], ["H", "2i", 0.1747, 0.9727, 0.8188], ["H", "2i", 0.2166, 0.0868, 0.0935], ["H", "2i", 0.1942, 0.645, 0.5013], ["H", "2i", 0.2375, 0.6302, 0.9128], ["H", "2i", 0.2136, 0.0398, 0.6406], ["H", "2i", 0.2407, 0.9051, 0.5082], ["H", "2i", 0.3147, 0.3356, 0.2088], ["H", "2i", 0.3988, 0.8907, 0.8353], ["H", "2i", 0.3787, 0.7666, 0.1493], ["H", "2i", 0.4326, 0.7266, 0.646], ["H", "2i", 0.4573, 0.9773, 0.6635], ["O", "2i", 0.0564, 0.2025, 0.7399], ["O", "2i", 0.0675, 0.4252, 0.7254], ["O", "2i", 0.1701, 0.1718, 0.9701], ["O", "2i", 0.2452, 0.0451, 0.1639], ["O", "2i", 0.4595, 0.5515, 0.3973], ["O", "2i", 0.4499, 0.7658, 0.37], ["N", "2i", 0.102, 0.3414, 0.791], ["N", "2i", 0.1658, 0.8176, 0.6472], ["N", "2i", 0.4255, 0.6291, 0.3285]], "relaxed_in": "r²SCAN+rVV10", "starting_structure": "a measured one from the Crystallography Open Database"}, "values": {"mean_charges_e": {"C": 0.24, "H": 0.15, "O": -0.76, "N": -0.14}, "charges_of_unlike_sites_e": {"C1": 0.25, "C2": 0.28, "C3": 0.95, "C4": 0.22, "C5": 0.24, "C6": 0.01, "C7": 0.23, "C8": -0.01, "C9": 0.02, "C10": 0.18, "H1": 0.08, "H2": 0.09, "H3": 0.08, "H4": 0.61, "H5": 0.04, "H6": 0.09, "H7": 0.12, "H8": 0.61, "H9": 0.09, "H10": 0.1, "H11": 0.09, "H12": 0.08, "H13": 0.11, "H14": 0.11, "H15": 0.11, "H16": 0.09, "H17": 0.1, "O1": -0.51, "O2": -0.56, "O3": -1.23, "O4": -1.26, "O5": -0.49, "O6": -0.49, "N1": 0.27, "N2": -1.06, "N3": 0.37}, "mean_basin_volumes_Å3": {"C": 9.3, "H": 5.5, "O": 16.8, "N": 7.1}}, "ground_state": {"method": "r²SCAN+rVV10", "program": "our DFT code", "energy_above_hull_meV_per_atom": 366, "magnetic_order": "none"}, "notes_on_the_results": {"notes": ["The remaining notes are on the crystal's structure and ground state.", "Its volume ends 8% smaller than in the measured structure from which it began. The calculation leaves out thermal and zero-point expansion.", "In our tests on crystals of molecules, so narrow a gap in r²SCAN+rVV10 was typically 25 to 40% narrower than HSE06's, which may itself be too narrow."]}, "run_times": {"this_property": ["Our DFT code, r²SCAN+rVV10 single point with Bader charges (72 atoms, 72 k-points): 58 s on 16 vCPUs (Intel Xeon)."]}}